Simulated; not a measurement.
{"formula": "MgMnFe2C", "space_group": "P4/mmm", "property": "altermagnetism and spin splitting", "method": {"name": "r²SCAN", "program": "dft", "known_error": "Its classing of a given order agreed with a second analysis for all 137 antiferromagnets in our tests, so it is as sure as the calculated order and structure."}, "notes": ["The remaining notes are on the crystal's structure and ground state.", "r²SCAN puts the magnetic metals Cr, Fe and Co too low in energy beside many of their compounds, so one that has been made can seem unstable, most of all where that element is among its competing phases.", "r²SCAN can give a metal moments that are too large, or that the real one lacks, and can choose the wrong order."], "caution": "The crystal's structure or ground state is in some doubt; see the notes after the results.", "values": {"is_altermagnet": false, "largest_spin_moment_within_a_sphere_μB": 3.02}, "structure": {"cell": {"a": 3.874, "c": 4.069}, "sites": [["Mg", "1a", 0, 0, 0], ["Mn", "1c", 0.5, 0.5, 0], ["Fe", "2e", 0, 0.5, 0.5], ["C", "1d", 0.5, 0.5, 0.5]], "relaxed_in": "r²SCAN", "starting_structure": "a calculated one from the Alexandria database"}, "ground_state": {"method": "r²SCAN", "program": "dft", "energy_above_hull_meV_per_atom": 95, "magnetic_order": "antiferromagnetic"}, "notes_on_the_results": {"notes": ["In the calculated order, spins are opposed in 1/4 of the Fe–Fe pairs at 2.74 Å and in 1/4 of the Fe–Mn pairs at 2.81 Å. The real crystal's pattern can be another.", "It isn't an altermagnet, since a translation takes one spin's atoms to the other's, which makes the two spins' bands the same at every k-point. None of the orders that were searched is one.", "The remaining notes are on the crystal's structure and ground state.", "In its magnetic order, a distortion strains the crystal by up to 0.6% and shifts atoms by up to 0.07 Å, which is averaged out in the structure that is given."]}}